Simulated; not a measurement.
{"formula": "Y3Au8Al3", "space_group": "C2/m", "property": "Mössbauer parameters", "of": {"nucleus": "197Au"}, "method": {"name": "r²SCAN", "program": "dft", "known_error": "Those of linear gold(I) were 11 to 38% too small, and those of square-planar gold(III) up to 1.9 mm/s off, most of all where the measured one is near zero."}, "notes": ["Spin–orbit coupling is left out, which can move the gradients at and beside Au. In our tests it moved some heavy elements' by next to nothing, and Bi's in Bi₂Se₃ by over half.", "Where the asymmetry is near 1, the signs and Vzz's axis say little.", "The line was fitted to shifts from −1.47 to +2.45 mm/s, so one outside that range may be further off."], "values": {"sites": {"Au1": {"isomer_shift_mm_per_s": null, "quadrupole_splitting_mm_per_s": 2.36, "Vzz_1e21_V_per_m2": 21.1, "asymmetry": 0.58, "Vzz_axis": "at 90° to its shortest bond (to Al)"}, "Au2": {"isomer_shift_mm_per_s": null, "quadrupole_splitting_mm_per_s": -1.54, "Vzz_1e21_V_per_m2": -13.6, "asymmetry": 0.64, "Vzz_axis": "along b"}, "Au3": {"isomer_shift_mm_per_s": null, "quadrupole_splitting_mm_per_s": 2.48, "Vzz_1e21_V_per_m2": 22.0, "asymmetry": 0.61, "Vzz_axis": "at 77° to its shortest bond (to Al)"}, "Au4": {"isomer_shift_mm_per_s": null, "quadrupole_splitting_mm_per_s": 1.01, "Vzz_1e21_V_per_m2": 8.44, "asymmetry": 0.9, "Vzz_axis": "along c"}}}, "structure": {"cell": {"a": 16.08, "b": 4.562, "c": 8.918, "beta": 123.18}, "sites": [["Y", "2a", 0, 0, 0], ["Y", "4i", 0.2931, 0, 0.2703], ["Au", "4i", 0.1293, 0, 0.8413], ["Au", "4i", 0.1402, 0, 0.4288], ["Au", "4i", 0.3505, 0, 0.9616], ["Au", "4i", 0.492, 0, 0.6588], ["Al", "2c", 0, 0, 0.5], ["Al", "4i", 0.3313, 0, 0.6683]], "relaxed_in": "r²SCAN", "starting_structure": "a calculated one from the Alexandria database"}, "ground_state": {"method": "r²SCAN", "program": "dft", "energy_above_hull_meV_per_atom": 5, "magnetic_order": "none"}, "notes_on_the_results": {"notes": ["The parameters are for atoms at rest. Velocities are for the γ ray of 77.3 keV. The splitting has the sign of eQVzz, for the ground level's tabulated quadrupole moment Q of +547 mb (Stone, IAEA, INDC(NDS)-0833, 2021). A site's number counts its element's sites in the structure's order.", "At Au1 the isomer shift comes out as +4.49 mm/s.", "At Au2 the isomer shift comes out as +4.76 mm/s.", "At Au3 the isomer shift comes out as +4.57 mm/s.", "At Au4 the isomer shift comes out as +2.20 mm/s.", "By Löwdin's projections in the DFT code, Au1's d orbitals hold 9.64 electrons, and dxy + dx²−y² − (dxz + dyz)/2 − dz² is −0.02, with z along the axis of Vzz; Au2's d orbitals hold 9.59 electrons, and dxy + dx²−y² − (dxz + dyz)/2 − dz² is +0.02, with z along the axis of Vzz; Au3's d orbitals hold 9.63 electrons, and dxy + dx²−y² − (dxz + dyz)/2 − dz² is −0.04, with z along the axis of Vzz. These counts move charge from anions to cations, so they compare only between sites with like neighbours, and to about 0.03 electron. A positive imbalance makes Vzz more positive, but uneven p orbitals, which aren't counted, often outweigh it.", "The isomer shift is against a source in Pt, from the density at the nucleus by a straight line that is fitted to the measured shifts of 12 sites. It misses those by nearly a fifth of their range, so the shift isn't given as a value."]}, "run_times": {"this_property": ["r²SCAN single point with electric field gradients (14 atoms, 675 k-points): 32 s on 16 vCPUs (Intel Xeon).", "r²SCAN single point with electric field gradients on a coarser k-mesh as a check (14 atoms, 324 k-points): 54 s on 4 vCPUs (Intel Xeon).", "r²SCAN single point (14 atoms, 324 k-points): 20 s on 16 vCPUs (AMD EPYC).", "Together these used 17 vCPU-minutes."]}}